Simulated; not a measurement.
{"formula": "SrLaRh2O6", "space_group": "Imm2", "property": "magnetic ground state among collinear orders", "method": {"name": "r²SCAN", "program": "dft", "known_error": "On oxides and halides that come out as metals without a U in our tests, it told rightly whether a magnet has a net moment or is an antiferromagnet in 25 of 44, and gave moments to 32 of 38 that have no magnetic order. Its competing phases and elements may have used any of our builds. Put on one zero, their energies agreed within 0.13 meV per atom in nine of ten, but about one magnetic run in fifty ended in another state."}, "notes": ["The moments are spins alone, and a site's is that within a sphere whose radius is about 0.4 of its atom's shortest bond.", "A label such as O3 counts that element's sites, in the structure's order.", "Without a U, r²SCAN can turn an insulating oxide or halide with moments into a metal.", "r²SCAN can give a metal moments that are too large, or that the real one lacks, and can choose the wrong order."], "caution": "Some of these results are doubtful; see the notes after them.", "values": {"magnetic_order": "ferromagnetic", "kind_of_order_is_decided_in_this_method": false, "net_moment_μB_per_formula_unit": 1.0, "magnetisation_T": 0.095, "site_moments_μB": {"Rh": 0.28, "O3": 0.07}, "spin_polarisation_at_fermi_level_percent": -97, "whole_band_gap_of_the_insulating_spin_eV": 0.76, "list_of_orders": [{"order": "parallel spins", "energy_meV_per_magnetic_atom": 0}, {"order": "spins opposed in 1/3 of the Rh–Rh pairs at 3.94 Å", "energy_meV_per_magnetic_atom": 7.3}, {"order": "spins opposed in half of the Rh–Rh pairs at 3.94 Å (0.2 μB on Rh)", "energy_meV_per_magnetic_atom": 19.6}, {"order": "no moments", "energy_meV_per_magnetic_atom": 23}]}, "structure": {"cell": {"a": 5.484, "b": 7.926, "c": 5.652}, "sites": [["Sr", "2a", 0, 0, 0], ["La", "2b", 0, 0.5, 0.0157], ["Rh", "4d", 0, 0.2498, 0.5075], ["O", "2a", 0, 0, 0.4228], ["O", "2b", 0, 0.5, 0.5991], ["O", "8e", 0.2454, 0.3026, 0.2518]], "relaxed_in": "r²SCAN", "starting_structure": "a calculated one, made by putting other elements into a structure from the Materials Project or the Crystallography Open Database and relaxing it with the learned potential PET-OMat"}, "ground_state": {"method": "r²SCAN", "program": "dft", "energy_above_hull_meV_per_atom": 15}, "notes_on_the_results": {"notes": ["By their coarse meshes of k-points, the list's energies can be several meV off.", "The polarisation is averaged over about 0.1 eV, and is negative since it favours the minority spin.", "The crystal's relaxation began in space group R32 with 10 atoms in the primitive cell, and didn't keep that symmetry.", "Another structure of this formula, one built by analogy with a form of SrPrMn₂O₆, in space group Pmn2_1, lies 14 meV per atom below the crystal.", "The magnetic order is undecided, since the lowest states are too close to rank with confidence. One of them has opposed spins and no net moment, and the values are for another. The pairs that O bridges at over 140° are Rh–O–Rh at 3.94 Å (156°) and 3.96 Å (151 to 153°).", "This is the lowest state found from 13 collinear starts. The list's distances and energies, per Rh, are from rougher runs with fewer k-points, on the structure to which parallel spins first relaxed. With the two compared states relaxed and with the full k-points, the best other state lies 2.2 meV per Rh higher.", "Parallel spins gain 15.5 meV per Rh on leaving the crystal's symmetry, under which the electrons share a degenerate level's orbitals equally. That comes from filling some of those orbitals rather than others, together with the distortion, and mostly from the filling if the atoms hardly move.", "It is a half-metal, with its gap in the majority spin."]}}